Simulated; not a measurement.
{"formula": "Zr2Ni6Zn", "space_group": "P-3m1", "property": "optical response and colour of a metal", "method": {"name": "r²SCAN", "program": "dft", "known_error": "In our tests on 21 metals, its reflectance near 633 nm missed the measured one by 4 percentage points in the median, but by 19 to 28 in copper, TiN and AuAl₂, and in an earlier test by 38 in VN."}, "notes": ["The spectrum is that of independent particles, without local fields or spin–orbit coupling. The free electrons' damping isn't calculated, but taken as 0.1 eV. The transitions between bands are smeared by 0.1 eV, and their lifetimes, which would smooth peaks and dips, are left out.", "A reflectance is a flat surface's at normal incidence, and the colour is that of its mirror reflection in daylight. They and ε are means over polarisations. The film is free-standing and has that mean ε, and the sunlight is AM1.5G. The sphere is far smaller than the wavelength, and a value for a range is a mean over photon energy.", "The lowest plasmon is taken as the first energy at which ε₁ rises through zero with an ε₂ under 2, or under 5 if that zero is sharp. The strongest peak of energy loss can lie far higher. Over 8 eV ε₁ often grazes zero, so the plasmon can be many eV wide, and another zero could have counted. Its energy hasn't been tested against measurement."], "structure": {"cell": {"a": 5.044, "c": 5.406}, "sites": [["Zr", "2d", "1/3", "2/3", 0.1631], ["Ni", "6i", 0.1757, 0.8243, 0.6698], ["Zn", "1a", 0, 0, 0]], "relaxed_in": "r²SCAN", "starting_structure": "a calculated one from the Alexandria database"}, "values": {"unscreened_plasma_energy_of_free_electrons_eV": 3.65, "least_unscreened_plasma_energy_over_polarisations_eV": 3.09, "polarisation_of_plasmon_and_onset": "along c", "lowest_plasmon_eV": 13.87, "interband_onset_eV": null, "reflectance_percent": {"450 nm": 56, "550 nm": 63, "633 nm": 61, "650 nm": 62}, "permittivity_at_633_nm": {"ε1": -4.6, "ε2": 26}, "interband_ε2": {"0.5 eV": 72, "0.75 eV": 53, "1 eV": 44, "1.25 eV": 36, "1.5 eV": 37, "2 eV": 25, "3 eV": 15, "5 eV": 7.4}, "plasmonic_quality_−ε1/ε2_at_633_nm": 0.18, "colour_CIELAB": {"L*": 83, "a*": -2, "b*": 5, "C*": 5}, "sunlight_absorbed_by_an_opaque_piece_percent": 37, "daylight_through_a_10_nm_film_percent": 18, "width_of_hyperbolic_range_eV": 0.0, "absorption_of_a_small_sphere_in_water_um2_per_um3": {"400 to 700 nm": 14, "700 to 1350 nm": 3.9}, "mean_interband_ε2_from_800_to_2500_nm": 46}, "ground_state": {"method": "r²SCAN", "program": "dft", "energy_above_hull_meV_per_atom": 92, "magnetic_order": "none"}, "notes_on_the_results": {"notes": ["The free electrons' plasma energy is 3.65 eV (3.1 across c and 4.6 along c). The plasmon is given for light polarised along c, where the crystal conducts best. With the transitions between bands, the lowest plasmon lies at 13.87 eV, where that polarisation's ε₁ rises through zero and ε₂, with the free electrons' part, is 1.4.", "For light polarised along c, the ε₂ of the transitions between bands is already over 1 at 0.3 eV, the lowest energy that is looked at, so no onset is given. A clear window, in which it stays under 1 just above the plasmon, is looked for only where the plasmon lies under 5 eV.", "The absorption of a small sphere of it in water has no strong, clear peak between 0.5 and 5 eV, but rises to 72 μm² per μm³ by 5 eV. The sphere's plasmon needs ε₁ near −3.5 and a small ε₂.", "From 0.96 eV to 1.56 eV, ε₁ is negative for one polarisation and positive for another. But to count as hyperbolic it has to be larger in size than ε₂ in both, and no such range is 0.05 eV wide. Within that stretch it comes nearest at 1.40 eV, where ε is 5.4 + 37i across c and −7.3 + 35i along c."]}, "run_times": {"this_property": ["r²SCAN single point with independent-particle optics (9 atoms, 600 k-points, 151 bands, k·p interpolation between the k-points): 2.1 min on 4 vCPUs (Intel Xeon)."]}}